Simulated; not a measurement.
{"formula": "Ba2Mg15Al2", "space_group": "R-3m", "property": "electric field gradients and quadrupole couplings", "method": {"name": "r²SCAN", "program": "dft", "known_error": "In our tests on 74 crystals, 83 quadrupole couplings of various elements lay typically 10% from the measured ones, and within 25% four times in five, though small ones can be far off."}, "notes": ["The gradients are for atoms at rest. Vzz is the tensor's principal value of largest size. A coupling is the size of eQVzz/h, for the isotope's tabulated quadrupole moment Q (Stone, IAEA, INDC(NDS)-0833, 2021). A site's number counts its element's sites in the structure's order."], "caution": "Some of these results are doubtful; see the notes after them.", "values": {"sites": {"Ba": {"Vzz_1e21_V_per_m2": 0.09, "asymmetry": 0.0, "isotope": "137Ba", "quadrupole_coupling_size_MHz": 0.497, "highest_NQR_line_MHz": 0.249}, "Mg1": {"Vzz_1e21_V_per_m2": -0.62, "asymmetry": 0.8, "isotope": "25Mg", "quadrupole_coupling_size_MHz": 3.01, "highest_NQR_line_MHz": 0.822}, "Mg2": {"Vzz_1e21_V_per_m2": 1.02, "asymmetry": 0.57, "isotope": "25Mg", "quadrupole_coupling_size_MHz": 4.9, "highest_NQR_line_MHz": 1.39}, "Mg3": {"Vzz_1e21_V_per_m2": 0.69, "asymmetry": 0.96, "isotope": "25Mg", "quadrupole_coupling_size_MHz": 3.31, "highest_NQR_line_MHz": 0.882}, "Al": {"Vzz_1e21_V_per_m2": -1.25, "asymmetry": 0.0, "Vzz_axis": "along c (towards a neighbouring Al)", "isotope": "27Al", "quadrupole_coupling_size_MHz": 4.43, "highest_NQR_line_MHz": 1.33}}}, "structure": {"cell": {"a": 10.475, "c": 15.34}, "sites": [["Ba", "6c", 0, 0, 0.3322], ["Mg", "9d", 0.5, 0, 0.5], ["Mg", "18f", 0.2886, 0, 0], ["Mg", "18h", 0.1685, 0.8315, 0.4889], ["Al", "6c", 0, 0, 0.0906]], "relaxed_in": "r²SCAN", "starting_structure": "a calculated one from the Alexandria database"}, "ground_state": {"method": "r²SCAN", "program": "dft", "energy_above_hull_meV_per_atom": 27, "magnetic_order": "none"}, "notes_on_the_results": {"notes": ["By Löwdin's projections, Al's p orbital along the axis of Vzz holds 0.97 electrons, and the two across it 1.15 each on average. These counts move charge from anions to cations, so they compare only between sites with like neighbours, and to about 0.03 electron. In our tests an imbalance of under 0.2 electron followed the gradient poorly.", "At Ba, Mg1, Mg2 and Mg3, a coarser mesh of k-points may change the gradient by up to a quarter, or by 0.04 × 10²¹ V/m² where it is small.", "Where the asymmetry is near 1, Vzz's sign and axis say little."]}, "run_times": {"this_property": ["r²SCAN single point with electric field gradients, 2 runs (19 atoms): 10 s (200 k-points) and 16 s (500 k-points) on 16 vCPUs (AMD EPYC).", "r²SCAN single point (19 atoms, 200 k-points): 16 s on 16 vCPUs (AMD EPYC).", "Together these used 11 vCPU-minutes."]}}